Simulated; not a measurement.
{"material": "amorphous SiO₂/largely crystalline HfO₂ with an oxide layer of 50% Al and 50% Ta", "family": "dipole layers between amorphous silica and largely crystalline hafnia", "design": {"dopant": "Ta", "codopant": "Al", "share": 50}, "added_cations_1e14_per_cm2": {"Al": 3.63, "Ta": 3.63}, "method": "Learned potentials made this structure. NEP89 quenched the two films, and PET-MAD relaxed them, and then, with every mass set to 25 u, melted the middle of the stack at 5000 K, held it at 3200 K for 4.5 ps, cooled it to 1400 K in 9 ps and then to 100 K, and relaxed it. r²SCAN at 500 eV (PAW, Γ point, dipole correction) then relaxed it for up to 12 steps, towards 0.12 eV/Å. Atoms tagged 0 stayed where the potentials put them, and those tagged 2 moved as one body. The undoped stacks' and crystalline oxides' values were calculated beforehand in the DFT code, with the same PAW files. A threshold shift is the vacuum step of a blank, which is the same stack with a layer of HfO₂, less this stack's.", "check_against_measurements": "This method missed its check: for six elements, differences between mean shifts were 0.32 V off, where 0.25 was allowed and predicting no change gives 0.44. That supports a large change's direction, and not its size. The other quantities are unchecked. Measured with Al alone, in other stacks: +40 mV for each 10¹⁴/cm² (Suarez-Segovia et al., IEEE Electron Device Letters), and +0.12 V for 0.56 nm of its oxide (Zheng et al., IEEE Transactions on Electron Devices, 2022).", "limits": "There is no silicon channel, gate metal or fixed charge, and the layer was put at the interface by hand. The potentials have no explicit long-range electrostatics. PET-MAD's energies favour large dipoles more than r²SCAN's do, so it probably exaggerates differences between layers. The slab's free faces can set its gap. The melt's height is fixed by an assumed volume for each oxide, which the added thickness mostly repeats.", "note": "This is one small glass. Its step scatters from glass to glass by 0.6 to 1.2 V, depending on the layer, so only the mean of many is a prediction. A state's shares are as the DFT code divides it among the atoms, and another division would give other shares.", "zero_of_the_shifts": "The blank only adds HfO₂ to HfO₂, which should shift nothing, yet its vacuum step lies 0.26 ± 0.05 V from that of the stack with no layer, for an unknown cause. So the zero of these shifts is unsure by about that much, and those from the blank were mostly more negative than the measured ones.", "threshold_shift_of_all_cells_V": {"mean": 0.101, "standard_error": 0.066, "cells": 125, "mean_from_the_stack_with_no_layer": 0.368}, "r2SCAN": {"vacuum_step_hafnia_less_silica_eV": -1.268, "slab_gap_eV": 4.049, "highest_filled_state_shares": {"O": 0.96, "Si": 0.01, "Hf": 0.02, "Al": 0.01, "Ta": 0.01}, "lowest_empty_state_shares": {"O": 0.38, "Si": 0.0, "Hf": 0.41, "Al": 0.0, "Ta": 0.21}, "threshold_shift_V": -0.66, "largest_force_left_eV_per_angstrom": 0.274, "dopants": {"Al": {"effective_coordination_number": 3.62, "oxygen_bond_angstrom": 1.76, "share_of_its_oxygens_on_Si": 0.67, "share_of_its_oxygens_on_Hf": 0.07}, "Ta": {"effective_coordination_number": 4.6, "oxygen_bond_angstrom": 1.917, "share_of_its_oxygens_on_Si": 0.16, "share_of_its_oxygens_on_Hf": 0.63}}, "Si_O_Si_bridges": 42, "oxygens_on_one_Si": 12, "O_O_bonds": 0}, "structure_from_the_learned_potentials": {"cell_angstrom": [10.5, 10.5, 29.0], "elements": "O O O O Si O O Si Si Si O O Si O O O O Si Si O O O O O Si Si O Si O O O O O Si Si Si O Si Si Si Si O O O O O O Si O O O O O O O O O O Si Si Si O O Si O O Si O O O Si O O O O O Hf O O Hf O O O O Hf O O O O O O O Hf O Hf O Hf O O Hf O O Hf Hf Hf Hf O Hf Hf O O Hf O O Hf O O O O O O Hf Hf O Hf O O O O O Hf Hf Hf O O Hf O Hf O O Hf O O O O O O Al O Ta Ta O Ta Ta O O Al O O O O O O O O Al O Al", "tags": "101101000001100010010001011001010111111110001101100101011110111010010001211112222122122111112211122211121112211212122121211121121212222212211222111111111111111111111111", "positions_angstrom": [[2.355, 6.457, 10.269], [8.428, 9.501, 7.316], [1.234, 2.79, 9.489], [4.122, 3.77, 12.022], [6.46, 1.243, 5.839], [7.277, 6.516, 11.45], [7.334, 5.438, 5.556], [0.918, 10.482, 6.353], [5.293, 10.36, 8.084], [8.407, 6.592, 6.014], [3.147, 2.494, 5.922], [6.901, 8.054, 14.493], [7.489, 8.101, 11.239], [2.041, 4.934, 5.892], [6.105, 4.55, 7.806], [6.341, 0.931, 7.432], [5.164, 10.368, 9.703], [0.314, 2.493, 8.166], [7.405, 8.448, 8.011], [1.997, 9.962, 9.884], [0.814, 1.424, 7.076], [8.409, 8.034, 5.184], [5.873, 8.886, 7.622], [4.777, 5.384, 9.841], [0.693, 5.272, 6.76], [4.883, 9.282, 10.874], [5.653, 1.646, 12.092], [3.574, 0.929, 5.967], [9.287, 2.164, 8.559], [4.981, 2.79, 9.746], [3.861, 0.274, 7.443], [3.075, 1.56, 11.25], [2.281, 0.068, 5.455], [0.641, 9.409, 9.179], [4.449, 5.041, 12.982], [8.759, 5.606, 16.869], [1.274, 3.77, 12.162], [0.919, 6.39, 9.565], [9.161, 1.366, 9.943], [7.395, 5.235, 12.53], [2.398, 0.094, 11.329], [7.872, 6.982, 7.507], [10.147, 10.115, 5.405], [5.003, 0.852, 5.169], [6.177, 9.0, 11.896], [0.256, 7.897, 9.695], [0.218, 3.897, 7.425], [4.497, 2.382, 11.27], [9.843, 2.441, 11.027], [9.927, 5.966, 5.989], [1.153, 6.205, 7.988], [4.563, 7.913, 10.098], [7.592, 0.254, 5.179], [1.043, 0.024, 12.257], [3.555, 4.084, 7.933], [7.695, 1.13, 10.442], [4.065, 6.395, 12.176], [7.568, 3.778, 11.897], [0.507, 3.571, 10.767], [6.264, 4.364, 6.174], [3.923, 6.515, 10.575], [9.997, 10.448, 9.765], [0.13, 5.106, 10.231], [4.898, 4.13, 8.846], [8.56, 1.053, 12.929], [6.743, 2.852, 5.724], [3.355, 4.049, 6.307], [9.516, 4.193, 16.886], [0.94, 9.397, 7.557], [4.732, 4.597, 5.619], [8.635, 9.6, 5.706], [7.527, 8.453, 9.651], [4.58, 9.515, 22.015], [6.074, 4.515, 19.163], [7.314, 5.608, 16.201], [6.456, 0.358, 14.803], [7.649, 6.012, 19.672], [7.349, 0.769, 23.775], [2.051, 9.514, 21.809], [0.809, 2.516, 23.398], [7.349, 7.771, 23.787], [7.827, 2.311, 18.317], [7.349, 4.264, 23.781], [4.906, 4.27, 23.824], [4.607, 0.174, 18.634], [4.906, 7.764, 23.826], [4.584, 2.518, 22.01], [8.311, 7.898, 20.231], [4.154, 8.806, 17.29], [3.753, 5.746, 18.062], [3.195, 4.269, 20.216], [10.226, 9.617, 18.01], [6.054, 2.516, 23.404], [9.828, 9.515, 22.018], [4.758, 3.936, 17.669], [3.415, 7.41, 20.107], [6.64, 2.651, 19.846], [4.907, 0.768, 23.826], [7.3, 6.024, 21.826], [6.053, 9.515, 23.407], [3.642, 9.663, 11.832], [2.448, 10.43, 18.088], [9.648, 2.42, 19.252], [0.804, 6.016, 23.4], [2.412, 2.509, 19.591], [1.418, 9.854, 19.65], [8.649, 0.789, 20.202], [3.466, 7.766, 22.295], [6.048, 6.017, 23.407], [1.05, 7.763, 19.273], [9.135, 6.218, 18.342], [8.713, 7.768, 22.308], [6.585, 6.993, 18.396], [7.299, 9.517, 21.822], [4.73, 7.461, 18.53], [4.583, 6.018, 22.007], [10.161, 4.27, 23.828], [8.505, 4.045, 20.178], [2.102, 7.769, 23.773], [3.212, 0.634, 20.222], [9.829, 6.019, 22.014], [2.159, 5.919, 19.491], [0.283, 7.679, 17.373], [0.707, 1.2, 19.893], [3.469, 4.267, 22.292], [3.381, 4.826, 14.174], [6.031, 0.774, 20.113], [2.056, 2.518, 21.809], [1.213, 5.756, 17.522], [2.102, 4.263, 23.766], [0.046, 0.27, 16.334], [3.471, 0.766, 22.292], [8.717, 4.268, 22.307], [10.162, 0.767, 23.827], [9.832, 2.52, 22.014], [0.808, 9.514, 23.399], [0.253, 2.054, 17.47], [8.719, 0.767, 22.304], [2.102, 0.764, 23.763], [2.729, 3.304, 17.583], [7.353, 9.7, 19.693], [2.053, 6.022, 21.813], [10.16, 7.764, 23.831], [7.304, 2.522, 21.82], [5.976, 2.942, 16.444], [4.151, 9.369, 14.539], [1.504, 8.717, 16.254], [7.36, 2.027, 11.921], [0.767, 3.825, 19.27], [0.926, 3.861, 16.989], [9.73, 10.162, 12.851], [4.637, 2.372, 18.915], [6.9, 1.235, 16.375], [3.158, 9.981, 15.991], [5.984, 5.174, 13.405], [1.794, 0.706, 15.447], [1.937, 4.034, 13.692], [8.791, 8.732, 12.015], [9.959, 9.75, 14.593], [4.44, 0.753, 16.653], [9.432, 6.862, 15.96], [5.437, 9.031, 19.596], [8.492, 5.729, 13.586], [6.707, 10.418, 17.766], [8.732, 1.134, 16.068], [7.844, 6.703, 14.872], [1.116, 3.737, 15.157], [5.867, 9.344, 14.156]]}, "structure_after_r2SCAN": {"cell_angstrom": [10.5, 10.5, 29.0], "elements": "O O O O Si O O Si Si Si O O Si O O O O Si Si O O O O O Si Si O Si O O O O O Si Si Si O Si Si Si Si O O O O O O Si O O O O O O O O O O Si Si Si O O Si O O Si O O O Si O O O O O Hf O O Hf O O O O Hf O O O O O O O Hf O Hf O Hf O O Hf O O Hf Hf Hf Hf O Hf Hf O O Hf O O Hf O O O O O O Hf Hf O Hf O O O O O Hf Hf Hf O O Hf O Hf O O Hf O O O O O O Al O Ta Ta O Ta Ta O O Al O O O O O O O O Al O Al", "tags": "101101000001100010010001011001010111111110001101100101011110111010010001211112222122122111112211122211121112211212122121211121121212222212211222111111111111111111111111", "positions_angstrom": [[2.362, 6.412, 10.3], [8.428, 9.501, 7.316], [1.24, 2.788, 9.48], [4.005, 3.683, 12.276], [6.46, 1.243, 5.839], [7.285, 6.414, 11.312], [7.334, 5.438, 5.556], [0.918, 10.482, 6.353], [5.293, 10.36, 8.084], [8.407, 6.592, 6.014], [3.147, 2.494, 5.922], [7.175, 7.707, 14.334], [7.513, 7.996, 11.177], [2.041, 4.934, 5.892], [6.105, 4.55, 7.806], [6.341, 0.931, 7.432], [5.202, 10.364, 9.709], [0.314, 2.493, 8.166], [7.405, 8.448, 8.011], [2.047, 9.972, 9.847], [0.814, 1.424, 7.076], [8.409, 8.034, 5.184], [5.873, 8.886, 7.622], [4.78, 5.383, 9.834], [0.693, 5.272, 6.76], [4.897, 9.258, 10.854], [5.668, 1.63, 12.117], [3.574, 0.929, 5.967], [9.287, 2.164, 8.559], [4.958, 2.847, 9.831], [3.861, 0.274, 7.443], [3.089, 1.565, 11.264], [2.281, 0.068, 5.455], [0.678, 9.407, 9.176], [4.525, 5.12, 13.048], [9.058, 4.949, 16.513], [1.315, 3.776, 12.138], [0.93, 6.375, 9.572], [9.186, 1.356, 9.941], [7.466, 5.117, 12.358], [2.432, 0.088, 11.3], [7.872, 6.982, 7.507], [10.147, 10.115, 5.405], [5.003, 0.852, 5.169], [6.185, 8.86, 11.883], [0.305, 7.898, 9.704], [0.218, 3.897, 7.425], [4.504, 2.379, 11.337], [9.862, 2.428, 11.024], [9.927, 5.966, 5.989], [1.153, 6.205, 7.988], [4.526, 7.924, 10.04], [7.592, 0.254, 5.179], [1.081, 0.014, 12.204], [3.555, 4.084, 7.933], [7.731, 1.05, 10.438], [4.193, 6.407, 12.135], [7.526, 3.664, 11.714], [0.522, 3.57, 10.773], [6.264, 4.364, 6.174], [3.932, 6.52, 10.554], [10.033, 10.437, 9.766], [0.12, 5.099, 10.216], [4.898, 4.13, 8.846], [8.63, 0.933, 12.904], [6.743, 2.852, 5.724], [3.355, 4.049, 6.307], [9.954, 3.651, 16.177], [0.94, 9.397, 7.557], [4.732, 4.597, 5.619], [8.635, 9.6, 5.706], [7.516, 8.446, 9.629], [4.875, 8.738, 21.871], [6.326, 3.737, 19.143], [7.621, 5.058, 15.846], [6.592, -0.075, 14.584], [7.94, 5.218, 19.482], [7.644, -0.008, 23.631], [2.346, 8.737, 21.665], [1.104, 1.739, 23.253], [7.644, 6.994, 23.642], [8.127, 1.641, 18.194], [7.644, 3.487, 23.637], [5.201, 3.493, 23.679], [4.914, -0.591, 18.502], [5.2, 6.987, 23.682], [4.88, 1.741, 21.866], [8.599, 7.108, 20.047], [4.6, 8.049, 17.038], [3.995, 5.016, 17.942], [3.493, 3.517, 20.065], [10.537, 8.88, 17.728], [6.349, 1.739, 23.26], [10.122, 8.738, 21.874], [4.984, 3.22, 17.653], [3.674, 6.684, 19.957], [6.922, 1.863, 19.732], [5.202, -0.009, 23.682], [7.595, 5.247, 21.682], [6.348, 8.738, 23.263], [3.675, 9.667, 11.814], [2.832, 9.487, 17.99], [9.946, 1.702, 19.147], [1.099, 5.239, 23.256], [2.687, 1.762, 19.458], [1.751, 9.059, 19.536], [8.936, 0.03, 20.052], [3.761, 6.989, 22.15], [6.344, 5.24, 23.263], [1.302, 7.007, 19.104], [9.36, 5.248, 18.088], [9.008, 6.991, 22.164], [6.818, 6.121, 18.207], [7.594, 8.74, 21.678], [5.006, 6.727, 18.359], [4.878, 5.241, 21.863], [10.456, 3.493, 23.684], [8.81, 3.277, 20.068], [2.397, 6.992, 23.629], [3.489, -0.124, 20.083], [10.124, 5.242, 21.87], [2.421, 5.165, 19.344], [0.668, 6.964, 17.14], [1.01, 0.42, 19.654], [3.764, 3.49, 22.148], [3.435, 4.99, 14.205], [6.318, -0.018, 20.017], [2.351, 1.742, 21.665], [1.508, 4.999, 17.354], [2.397, 3.486, 23.622], [0.176, -0.315, 16.193], [3.766, -0.011, 22.148], [9.012, 3.491, 22.162], [10.457, -0.01, 23.682], [10.127, 1.743, 21.87], [1.102, 8.737, 23.255], [0.429, 1.448, 17.277], [9.014, -0.01, 22.16], [2.397, -0.013, 23.619], [2.994, 2.534, 17.49], [7.643, 8.94, 19.557], [2.348, 5.246, 21.669], [10.455, 6.987, 23.686], [7.599, 1.745, 21.676], [6.205, 2.348, 16.364], [4.352, 8.798, 14.31], [1.974, 7.812, 16.033], [7.394, 1.925, 11.923], [1.041, 3.094, 19.142], [1.26, 3.16, 16.693], [9.784, 10.03, 12.732], [4.928, 1.585, 18.814], [7.036, 0.601, 16.251], [3.426, 9.225, 15.865], [6.094, 5.093, 13.307], [2.017, -0.042, 15.476], [2.381, 3.779, 13.484], [8.816, 8.625, 11.908], [10.146, 9.369, 14.368], [4.725, 0.042, 16.549], [9.684, 6.383, 15.811], [5.755, 8.24, 19.445], [8.682, 5.525, 13.301], [6.981, 9.734, 17.635], [8.863, 0.525, 15.932], [8.118, 6.358, 14.714], [1.801, 2.994, 14.937], [6.051, 8.905, 13.934]]}, "run_times": ["melt and quench of 2 cells with the learned potential PET-MAD, 64 runs (168 atoms): 2,241 to 5,120 s each on 4 vCPUs (AMD EPYC, Intel Xeon).", "r²SCAN relaxation, 128 runs (168 atoms): 85 to 1,260 s each on 16 vCPUs (AMD EPYC, Intel Xeon).", "HSE06 single point, 3 runs (168 atoms): 426 to 1,190 s each on 16 vCPUs (AMD EPYC, Intel Xeon)."]}